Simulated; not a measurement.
{"material": "amorphous Sb₃₆Te₃₉Se₂₅", "nominal_atomic_percent": {"Sb": 36.0, "Se": 25.0, "Te": 39.0}, "how_its_cells_were_made": "A learned potential (a NEP) cooled 6 melts of about 100 atoms (starting temperature 1200 K) at 0.7 K/ps, under 0.3 GPa, and another, PET-MAD, annealed them. VASP, in r²SCAN+rVV10 without spin, then relaxed each glass's atoms and volume at 0 K. The melts were cooled under a load, which was chosen to bring six trial glasses near their measured densities. So fast a quench leaves more disorder than a real glass has, and the composition may really crystallise or unmix.", "remarks": ["Some of these results are doubtful; see the notes after them."], "cell": "Number 4 of 5. One cell's values scatter about the glass's.", "atoms_in_the_cell": {"Sb": 36, "Se": 25, "Te": 39}, "structure": {"method": "A learned potential's quench, last relaxed in r²SCAN+rVV10 by our DFT code.", "cubic_cell_side_angstrom": 15.01, "positions_angstrom": {"Sb": [[5.68, 3.84, 7.44], [3.38, 1.59, 3.85], [0.74, 10.39, 12.94], [4.94, 13.34, 11.95], [3.07, 6.1, 5.52], [8.6, 8.98, 11.33], [11.85, 0.47, 0.43], [10.91, 8.14, 2.62], [9.19, 2.4, 3.01], [7.33, 6.91, 4.66], [4.32, 5.66, 12.6], [10.61, 0.23, 5.79], [5.77, 5.62, 0.99], [4.59, 9.64, 2.63], [6.06, 0.33, 3.79], [12.02, 9.75, 14.14], [6.29, 2.15, 13.94], [0.58, 4.37, 12.43], [13.71, 12.96, 7.67], [5.76, 7.53, 8.84], [1.3, 11.88, 1.46], [12.95, 3.99, 8.91], [9.83, 12.13, 8.43], [14.62, 1.06, 4.71], [0.96, 1.44, 0.29], [9.82, 8.05, 7.65], [7.9, 1.05, 10.29], [8.11, 10.08, 0.44], [5.3, 14.9, 7.98], [7.17, 10.99, 5.48], [14.59, 8.76, 2.83], [10.87, 3.39, 12.39], [4.07, 11.12, 8.17], [12.84, 9.53, 10.1], [13.21, 13.16, 11.78], [10.04, 4.18, 6.52]], "Se": [[2.6, 11.03, 3.56], [6.8, 2.36, 2.01], [4.01, 5.55, 8.72], [12.0, 2.55, 5.78], [1.74, 14.57, 4.54], [14.04, 12.06, 14.06], [9.27, 12.64, 5.89], [5.1, 4.52, 4.97], [6.88, 6.97, 11.11], [2.61, 12.97, 13.41], [14.15, 0.03, 1.66], [10.56, 7.61, 10.24], [1.63, 9.57, 0.3], [7.29, 7.54, 2.03], [12.57, 8.55, 4.51], [1.9, 6.59, 12.16], [14.71, 11.69, 10.25], [13.88, 8.49, 12.63], [13.01, 7.72, 0.94], [7.83, 6.15, 7.58], [14.05, 11.27, 2.63], [8.97, 8.98, 4.87], [10.68, 3.01, 9.76], [4.76, 7.44, 14.45], [11.8, 5.94, 7.26]], "Te": [[11.78, 14.62, 8.91], [4.89, 8.84, 5.38], [13.21, 5.51, 11.3], [10.45, 10.85, 1.76], [5.34, 1.89, 11.18], [6.13, 13.47, 14.64], [7.55, 4.68, 13.92], [0.63, 0.32, 7.39], [11.08, 3.1, 0.97], [1.5, 11.12, 6.97], [14.81, 7.58, 8.93], [12.9, 13.73, 4.92], [9.69, 7.94, 13.94], [2.93, 6.65, 2.72], [7.45, 13.29, 10.24], [13.1, 1.73, 12.99], [3.3, 0.25, 1.28], [6.58, 11.74, 2.73], [14.33, 5.09, 3.54], [10.9, 11.41, 11.7], [3.69, 3.52, 14.39], [4.89, 13.18, 5.82], [9.99, 14.66, 2.93], [3.14, 13.47, 9.47], [1.22, 15.0, 12.82], [11.94, 10.39, 7.39], [7.73, 10.05, 8.56], [1.57, 3.3, 10.02], [1.31, 4.6, 1.71], [9.15, 1.05, 12.81], [0.67, 8.55, 6.5], [14.45, 1.36, 9.81], [8.68, 12.62, 14.12], [7.45, 1.53, 5.96], [3.5, 1.99, 7.22], [5.23, 10.5, 12.19], [9.75, 5.37, 3.98], [3.41, 9.37, 10.45], [0.73, 4.21, 5.74]]}}, "density": {"method": "The volume that VASP's r²SCAN+rVV10 gave after the learned potential's quench.", "known_error": "It was about 4% under the measured density in 32 chalcogenide glasses and films.", "g_per_cm3": 5.57}, "thermal_conductivity": {"method": "Calculated by the harmonic theory of Allen and Feldman, in r²SCAN+rVV10 without spin, by our plane-wave PAW DFT code. That relaxed the cell's atoms again at its volume, to 0.003 eV/Å, and found its force constants by perturbation theory, at 300 eV and Γ. They were interpolated to 4×4×4 wavevectors. The long-ranged forces of the Born charges are left out in this cell, where the filled and empty levels at that k-point, which may be a defect's, lie within 0.5 eV, and the levels there are smeared by 0.05 eV. A mode's diffusivity sums its couplings to the others by the heat flux, and we gave that sum's delta function a Gaussian's standard deviation of 0.28 meV, which is four spacings of the lower half of the modes. The modes have Bose–Einstein statistics, and the structure is frozen at every temperature. Anharmonicity, the long free paths of sound waves, any electrons' heat and a film's interfaces are left out.", "known_error": "It usually reads low, and it failed its check on changes. For about 35 chalcogenide glasses and films at room temperature, it gave a median of about 0.75 of the measured value, and 0.6 to 1.15 for eight in ten. Most bulk selenides read about 0.7, as did Ge₂Sb₂Te₅, the best-measured film, while one laboratory's films and two Te-rich glasses mostly read high. It followed the changes among bulk Ge–Ga–Se glasses, but among like tellurides it did worse than assuming none. Other temperatures are unchecked, and many such glasses soften or crystallise below 600 K.", "at_300_k_w_per_m_k": 0.175, "along_x_y_and_z_at_300_k_w_per_m_k": [0.178, 0.171, 0.175], "by_temperature_w_per_m_k": {"100 K": 0.162, "150 K": 0.17, "200 K": 0.173, "250 K": 0.174, "300 K": 0.175, "400 K": 0.176, "500 K": 0.176, "600 K": 0.176}}, "notes_on_the_results": {"remarks": ["1 of the 6 melts ended with crystallites or stacked layers, and is left out."]}, "run_times": ["r²SCAN+rVV10 relaxation, perturbation theory and Allen–Feldman sums in our DFT code (100 atoms): 3,177 s on 16 vCPUs (AMD EPYC)."]}